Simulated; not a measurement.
{"formula": "NaFe3(SO4)2(OH)6", "space_group": "C2", "property": "orbital make-up of the electronic states", "method": {"name": "r²SCAN+U (U = 2.5 eV on Fe), with Löwdin's projections of the states", "program": "our DFT code", "known_error": "In our tests on eleven compounds of Cr to Ni, VASP's U, which acts on other orbitals than our DFT code's, gave the d states 1 to 9 points more of the valence edge, in one made the lowest empty state another band's, and moved the d states' centre up by up to 0.4 eV and the anion's p down by up to 0.6 in the five where those were compared, while another choice of orbitals often changes a share by 10 to 60% of itself."}, "notes": ["Our DFT code projects the states on free atoms' orbitals, made orthogonal by Löwdin's method, and our own script averages over energy, so counts and shares are approximate.", "A shell's centre is the mean energy of the middle 80% of its filled states, over all its element's atoms, and its marks are the means around their 10% and 90% points. Its count includes its share of the bonds, so a formally empty shell has one too.", "What a shell has below the lowest energy that is counted, as in the 2s bands of N, O and F, is left out, so its count can be short.", "Energies are from the valence-band top, and states are counted down to −12 eV. A shell may have gaps between its marks, so its centre is a mean and needn't be a level. Weight in a distant band can pull a mark far out, and the centre too.", "The U lowers the filled states of the shell that it acts on and raises the empty ones, so these figures depend on its size.", "The shares of the highest filled and the lowest empty state are means over any states that are degenerate with them. Those within 0.3 eV can differ, since a flatter band nearby can outweigh that state.", "The rest of the states lies in shells that aren't named, such as most elements' outer s, or in no orbital, as between the atoms. Most metals' empty p shells aren't projected on, so their neighbours' counts and shares take in part of that weight.", "The remaining notes are on the crystal's structure and ground state.", "In our tests on oxides, the gap in r²SCAN with a U missed measured ones by 0.5 eV on average, and was about as often too wide as too narrow.", "r²SCAN+U can choose the wrong magnetic order, or give one to a crystal that really has none."], "caution": "The crystal's structure or ground state is in some doubt; see the notes after the results.", "structure": {"cell": {"a": 11.782, "b": 7.344, "c": 6.936, "beta": 121.2}, "sites": [["Na", "2a", 0, 0, 0], ["Fe", "2b", 0, 0.9812, 0.5], ["Fe", "4c", 0.249, 0.7322, 0.9998], ["H", "4c", 0.012, 0.688, 0.6936], ["H", "4c", 0.0126, 0.2781, 0.6919], ["H", "4c", 0.1931, 0.4824, 0.7183], ["S", "4c", 0.1868, 0.4819, 0.3141], ["O", "4c", 0.069, 0.1704, 0.7434], ["O", "4c", 0.07, 0.7944, 0.7421], ["O", "4c", 0.098, 0.4828, 0.4036], ["O", "4c", 0.1613, 0.3165, 0.1744], ["O", "4c", 0.1615, 0.6471, 0.1742], ["O", "4c", 0.1734, 0.9818, 0.4955], ["O", "4c", 0.2426, 0.4826, 0.8827]], "relaxed_in": "r²SCAN+U (U = 2.5 eV on Fe)", "starting_structure": "a measured one from the Crystallography Open Database"}, "values": {"filled_shells": {"Fe 3d": {"electrons_per_atom": 5.6, "centre_eV": -5.85, "lower_mark_eV": -7.5, "upper_mark_eV": -2.0}, "H 1s": {"electrons_per_atom": 0.3, "centre_eV": -6.06, "lower_mark_eV": -7.7, "upper_mark_eV": -4.3}, "S 3p": {"electrons_per_atom": 1.2, "centre_eV": -6.75, "lower_mark_eV": -7.9, "upper_mark_eV": -3.8}, "O 2p": {"electrons_per_atom": 5.0, "centre_eV": -3.37, "lower_mark_eV": -7.2, "upper_mark_eV": -1.0}}, "shares_within_0.3_eV_of_the_valence_band_top_percent": {"O 2p": 73, "Fe 3d": 23, "the rest": 4}, "shares_within_0.3_eV_of_the_conduction_band_bottom_percent": {"Fe 3d": 92, "O 2p": 6, "the rest": 1}, "shares_of_the_highest_filled_state_percent": {"O 2p": 77, "Fe 3d": 20, "the rest": 3}, "shares_of_the_lowest_empty_state_percent": {"Fe 3d": 93, "O 2p": 5, "H 1s": 1, "the rest": 1}}, "ground_state": {"method": "r²SCAN+U", "program": "our DFT code", "energy_above_hull_meV_per_atom": 0, "magnetic_order": "antiferromagnetic"}, "notes_on_the_results": {"notes": ["The remaining notes are on the crystal's structure and ground state.", "The crystal's relaxation began in space group R-3m with 26 atoms in the primitive cell, and didn't keep that symmetry.", "In rougher runs, whose k-points may differ, another magnetic order has nearly the lowest one's energy, and a gap in r²SCAN+U that is about 0.3 eV narrower.", "A non-collinear magnetic order, of which none was calculated, is likely to be lower."]}, "run_times": {"this_property": ["Our DFT code, r²SCAN+U single point with density of states (52 atoms, 48 k-points, 384-point k-mesh for the density of states, spin-polarised): 10 min on 16 vCPUs (AMD EPYC)."]}}